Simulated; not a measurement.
{"formula": "Sr3SnSe4", "space_group": "P4/mmm", "property": "spin–orbit splittings at the band edges", "method": {"name": "r²SCAN with spin–orbit coupling", "program": "dft", "known_error": "In our tests on 11 semiconductors with no atom heavier than tellurium, r²SCAN's split-off energies were typically 5% under the measured ones (in Carrier and Wei, arXiv:cond-mat/0403409), while its gaps are usually too narrow, and its spin splittings have had only one test against measurement (Sakano et al., arXiv:1205.3005)."}, "notes": ["The bands, and so the gap, were made self-consistent with spin–orbit coupling, with no atom moved.", "The crystal has an inversion, which with time reversal keeps every level twofold, so no band's spins are split."], "caution": "The crystal's structure or ground state is in some doubt; see the notes after the results.", "values": {"r²SCAN_gap_without_the_coupling_eV": 0.8, "r²SCAN_gap_with_the_coupling_eV": 0.74, "valence_top_at": "R", "conduction_bottom_at": "X", "valence_spin_splitting_meV": 0, "valence_spin_splitting_coefficient_α_eV_Å": 0, "conduction_spin_splitting_meV": 0, "conduction_spin_splitting_coefficient_α_eV_Å": 0}, "structure": {"cell": {"a": 4.371, "c": 12.399}, "sites": [["Sr", "1a", 0, 0, 0], ["Sr", "2h", 0.5, 0.5, 0.2531], ["Sn", "1b", 0, 0, 0.5], ["Se", "1c", 0.5, 0.5, 0], ["Se", "1d", 0.5, 0.5, 0.5], ["Se", "2g", 0, 0, 0.2532]], "relaxed_in": "r²SCAN+rVV10", "starting_structure": "a calculated one, made by putting other elements into a structure from the Materials Project or the Crystallography Open Database and relaxing it with the learned potential PET-OMat"}, "ground_state": {"method": "r²SCAN+rVV10", "program": "dft", "energy_above_hull_meV_per_atom": 23, "magnetic_order": "none"}, "notes_on_the_results": {"notes": ["Without the coupling, neither edge is a threefold level that lies clear of the other bands, so no split-off energy is given.", "The remaining notes are on the crystal's structure and ground state.", "At its size, the gap in r²SCAN+rVV10 is typically 20 to 40% too narrow, by our tests, and can be under half the real one."]}, "run_times": {"this_property": ["r²SCAN single point, 2 runs (8 atoms): 6 s (36 k-points) and 9 s (144 k-points) on 4 vCPUs (AMD EPYC).", "r²SCAN single point with band energies, 2 runs (8 atoms, 100 k-points): 9 s (bands at 16 k-points) and 17 s (bands at 69 k-points) on 4 vCPUs (AMD EPYC).", "r²SCAN+SOC single point with band energies (8 atoms, 72 k-points, with a search for the band edges over many further k-points): 36 s on 16 vCPUs (AMD EPYC).", "Together these used 12 vCPU-minutes."]}}